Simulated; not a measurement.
{"formula": "Na4BeP2", "space_group": "R-3m", "property": "band gap", "method": {"name": "HSE06, without phonons or spin–orbit coupling, but for the values that name the coupling", "program": "dft", "known_error": "In our tests on 150 semiconductors to which it gave 1 to 4 eV, HSE06 missed the measured gap by 0.3 eV on average, and was up to about 1 eV too narrow in ionic ones."}, "notes": ["Coordinates of k are in the reciprocal axes of the conventional cell."], "values": {"band_gap_eV": 1.67, "gap_type": "indirect", "valence_top_at": "zone-boundary point k = (0, 0, 1.5)", "conduction_bottom_at": "Γ", "least_direct_gap_eV": 1.8, "least_direct_gap_at": "Γ", "band_gap_with_spin_orbit_eV": 1.65}, "structure": {"cell": {"a": 4.922, "c": 23.305}, "sites": [["Na", "6c", 0, 0, 0.2087], ["Na", "6c", 0, 0, 0.3879], ["Be", "3a", 0, 0, 0], ["P", "6c", 0, 0, 0.0848]], "relaxed_in": "r²SCAN", "starting_structure": "a calculated one, made by putting other elements into a structure from the Materials Project or the Crystallography Open Database and relaxing it with the learned potential PET-OMat"}, "ground_state": {"method": "r²SCAN", "program": "dft", "energy_above_hull_meV_per_atom": 9, "band_gap_eV": 1.49, "magnetic_order": "none"}, "notes_on_the_results": {"notes": ["The gap with spin–orbit coupling is HSE06's, less the 0.02 eV that the coupling takes from the gap in r²SCAN on this structure."]}, "run_times": {"this_property": ["HSE06 single point with band energies (7 atoms, 108 k-points, bands at 2 k-points): 19 s on 16 vCPUs (Intel Xeon).", "r²SCAN+SOC single point with band energies (7 atoms, 64 k-points, with a search for the band edges over many further k-points): 15 s on 16 vCPUs (Intel Xeon).", "Together these used 9.1 vCPU-minutes.", "Of these, the runs added for a study of the band edges with spin–orbit coupling (methods run: r²SCAN+SOC) used 4.0 vCPU-minutes.", "A calculation may also rest on runs that weren't added for it."]}}